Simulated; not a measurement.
{"formula": "Be(NO3)2·4H2O", "space_group": "I-42d", "property": "spin–orbit splittings at the band edges", "method": {"name": "r²SCAN with spin–orbit coupling", "program": "dft", "known_error": "In our tests on 11 semiconductors with no atom heavier than tellurium, r²SCAN's split-off energies were typically 5% under the measured ones (in Carrier and Wei, arXiv:cond-mat/0403409), while its gaps are usually too narrow, and its spin splittings have had only one test against measurement (Sakano et al., arXiv:1205.3005)."}, "notes": ["The bands, and so the gap, were made self-consistent with spin–orbit coupling, with no atom moved.", "Coordinates of k are in the reciprocal axes of the conventional cell.", "The remaining notes are on the crystal's structure and ground state.", "In a crystal of molecules, the gap in r²SCAN+rVV10 was typically 35 to 45% narrower than by G₀W₀ in our tests."], "structure": {"cell": {"a": 11.51, "c": 6.045}, "sites": [["N", "8d", 0.3063, 0.25, 0.125], ["H", "16e", 0.0166, 0.1401, 0.7343], ["H", "16e", 0.1127, 0.6449, 0.406], ["Be", "4a", 0, 0, 0], ["O", "8d", 0.196, 0.25, 0.125], ["O", "16e", 0.0336, 0.6124, 0.3954], ["O", "16e", 0.1414, 0.1578, 0.5848]], "relaxed_in": "r²SCAN+rVV10", "starting_structure": "a calculated one from the Materials Project"}, "values": {"r²SCAN_gap_without_the_coupling_eV": 4.17, "r²SCAN_gap_with_the_coupling_eV": 4.17, "valence_top_at": "Γ", "conduction_bottom_at": "near k = (0, 0, 0.56)", "valence_spin_splitting_meV": 0, "valence_spin_splitting_coefficient_α_eV_Å": "under 0.05", "conduction_spin_splitting_meV": 0}, "ground_state": {"method": "r²SCAN+rVV10", "program": "dft", "energy_above_hull_meV_per_atom": 0, "magnetic_order": "none"}, "notes_on_the_results": {"notes": ["Without the coupling, neither edge is a threefold level that lies clear of the other bands, so no split-off energy is given.", "Spins at the valence edge: the band's two branches lie within 1 meV of each other. Near Γ they have no splitting that is linear in k, or one with a coefficient under 0.05 eV Å.", "Spins at the conduction edge: the band's two branches lie within 1 meV of each other. The edge is a valley away from the k-points at which time reversal makes them meet, so it has no linear coefficient."]}, "run_times": {"this_property": ["r²SCAN single point (42 atoms, 24 k-points): 14 s on 4 vCPUs (AMD EPYC).", "r²SCAN single point (42 atoms, 96 k-points): 9 s on 16 vCPUs (AMD EPYC).", "r²SCAN single point with band energies, 3 runs (42 atoms, 24 k-points): from 8 s (bands at 11 k-points) to 14 s (bands at 34 k-points) on 16 vCPUs, summing to 31 s.", "r²SCAN+SOC single point with band energies (42 atoms, 24 k-points, with a search for the band edges over many further k-points): 59 s on 16 vCPUs (AMD EPYC).", "Together these used 27 vCPU-minutes."]}}